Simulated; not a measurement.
{"material": "amorphous Si₅₈Ba₂₆Zr₁₆ oxide", "family": "silicate glasses and oxynitrides", "design": {"base": "Si", "second": "Ba", "second_percent": 26, "third": "Zr", "third_percent": 16, "fourth": null, "fourth_percent": 0, "nitrogen": 0}, "nominal_atomic_percent": {"Ba": 9.49, "O": 63.5, "Si": 21.17, "Zr": 5.84}, "method": "One cell of this glass, which learned potentials quenched from the melt and DFT then relaxed. One cell's values scatter about the glass's. Springs kept the hot anions from pairing. So fast a quench leaves more disorder than a real glass has, and the composition may really crystallise or unmix. VASP then calculated the cells in r²SCAN+rVV10 at one k-point, without spin. A learned potential proposes how the ions follow a strain or a field, and directions in which it slides are pinned. That can leave one cell's modulus a fifth too high. The moduli are Voigt's averages, an upper bound. Neighbours are counted within 1.32 times the cation's usual distance to its three nearest anions, and their means are over the cations. The mean bond length averages each kind of bond's median. The formation energy is from the elements' crystals and molecules, with no correction. The electrons' responses are plain r²SCAN's. The spectrum is of independent electrons on a finer mesh, with the empty bands raised by HSE06's shift. Tauc's line is fitted where α is 30,000 to 200,000 per cm, and no gap is given where it ends well below the cells' lowest transitions. The index is at 633 nm, from ε∞ in a finite field, with that spectrum's dispersion.", "check_against_measurements": {"summary": "Against measurements on dense films and bulk glasses of oxides and oxynitrides, this method's mean error, and its root-mean-square error in a change, were: density 1% low and 5% (45 cases); Young's modulus 18% low and 21% (29 cases); index 1% high and 3% (34 cases); dielectric constant κ 3% low and 37% (76 cases); Tauc gap 13% low and 23% (31 cases, and 1 with no value). Over amorphous materials of all sorts, they were 1% high and 2% for 50 bond lengths, and 1% high and 13% for 53 coordination numbers. No formation energy or thermal conductivity was compared.", "properties": {"density": {"bar": "met", "least_change_taken_as_resolved": "12%"}, "Young's modulus": {"bar": "missed, with an error in a change of 21% (23% among films), against a bar of 11% and 64% for predicting no change", "least_change_taken_as_resolved": "26%"}, "refractive index": {"bar": "missed, with an error in a change of 4.1% among films, against a bar of 3.5% and 19% for predicting no change", "least_change_taken_as_resolved": "7%"}, "dielectric constant κ": {"bar": "missed, with an error in a change of 37% (45% among films), against a bar of 15% and 90% for predicting no change", "least_change_taken_as_resolved": "57%"}, "Tauc gap": {"bar": "missed, with an error in a change of 23%, against a bar of 9% and 39% for predicting no change", "least_change_taken_as_resolved": "26%"}, "mean bond length": {"bar": "missed, with an error in a change of 2.7% among films, against a bar of 2% and 22% for predicting no change", "least_change_taken_as_resolved": "4%"}, "mean coordination number": {"bar": "missed, with an error in a change of 13% (15% among films), against a bar of 10% and 69% for predicting no change", "least_change_taken_as_resolved": "17%"}}}, "atoms_in_the_cell": {"Ba": 10, "O": 62, "Si": 21, "Zr": 5}, "density_g_per_cm3": 3.88, "youngs_modulus_gpa": 60.805, "mean_coordination": 5.5, "mean_bond_length_angstrom": 2.213, "formation_energy_ev_per_atom": -3.214, "static_dielectric_constant": 9.878, "refractive_index": 1.691, "tauc_gap_ev": 5.844, "bulk_modulus_gpa": 53.62, "shear_modulus_gpa": 23.19, "electronic_dielectric_constant": 2.807, "hse06_gap_between_levels_at_gamma_ev": 5.476, "failures": [], "structure_from_the_learned_potential": {"cubic_cell_side_angstrom": 11.357, "positions_angstrom": {"Ba": [[5.726, 7.441, 4.605], [6.743, 3.053, 9.366], [9.68, 4.976, 7.403], [0.511, 11.32, 7.671], [6.541, 3.21, 4.898], [10.358, 1.018, 3.638], [0.735, 8.505, 4.671], [5.18, 11.151, 10.924], [10.463, 2.426, 10.56], [8.469, 9.182, 1.528]], "O": [[10.109, 6.934, 0.533], [6.487, 1.856, 0.787], [4.911, 3.347, 7.416], [1.702, 2.396, 11.096], [4.7, 2.558, 2.882], [1.709, 11.108, 5.394], [7.088, 0.701, 6.547], [0.085, 8.867, 1.685], [4.237, 10.226, 5.851], [9.628, 9.968, 4.043], [2.284, 4.584, 9.936], [3.139, 4.26, 1.011], [5.895, 7.414, 9.804], [1.568, 7.401, 0.347], [0.803, 0.103, 0.944], [9.78, 0.779, 6.282], [4.577, 7.137, 0.697], [3.839, 1.472, 5.816], [7.82, 1.796, 3.272], [9.415, 5.598, 2.963], [0.048, 3.827, 3.56], [10.511, 4.306, 1.101], [5.764, 8.215, 7.235], [8.029, 5.378, 5.25], [7.332, 6.905, 0.615], [7.982, 10.751, 10.963], [8.61, 0.846, 8.751], [9.215, 1.645, 1.134], [2.527, 2.347, 7.886], [7.161, 9.646, 5.357], [3.298, 1.095, 1.282], [10.526, 6.412, 5.208], [2.443, 4.86, 3.908], [0.566, 6.201, 2.378], [9.424, 8.811, 6.426], [1.358, 4.818, 7.529], [8.417, 7.731, 4.168], [10.591, 7.469, 8.405], [6.268, 5.595, 7.903], [3.415, 9.492, 0.836], [4.879, 5.282, 5.624], [11.302, 2.684, 8.002], [1.087, 8.825, 7.138], [3.663, 0.157, 3.634], [9.337, 9.71, 8.869], [7.553, 3.871, 1.578], [8.808, 4.492, 10.173], [4.342, 2.832, 10.718], [8.237, 2.9, 7.171], [1.725, 6.967, 8.987], [2.078, 2.255, 3.329], [3.768, 5.682, 8.071], [1.269, 3.063, 5.668], [4.78, 0.761, 8.167], [5.784, 9.115, 2.031], [5.068, 5.214, 2.561], [0.713, 9.26, 9.711], [8.07, 7.373, 8.261], [2.468, 11.244, 10.438], [3.523, 7.778, 2.909], [5.822, 5.025, 11.061], [6.756, 10.26, 8.744]], "Si": [[5.913, 6.627, 11.234], [9.309, 8.367, 7.978], [8.655, 9.169, 5.014], [0.187, 7.311, 1.164], [1.56, 3.555, 4.16], [3.273, 0.004, 5.213], [8.159, 10.731, 9.4], [4.378, 8.499, 1.672], [2.042, 0.878, 0.268], [3.474, 1.539, 2.837], [10.852, 4.939, 2.527], [0.745, 8.15, 8.525], [7.84, 2.179, 1.719], [6.432, 7.216, 8.285], [9.117, 6.244, 4.483], [8.513, 1.313, 7.08], [2.291, 5.538, 8.645], [4.032, 1.921, 7.372], [1.252, 3.202, 7.288], [2.903, 3.511, 10.942], [4.905, 5.008, 7.156]], "Zr": [[8.724, 5.335, 0.529], [5.965, 10.421, 6.877], [1.497, 9.537, 0.178], [3.259, 5.807, 2.334], [5.368, 3.618, 1.203]]}}, "structure_relaxed_by_dft": {"cubic_cell_side_angstrom": 11.344, "positions_angstrom": {"Ba": [[5.752, 7.407, 4.572], [6.734, 3.039, 9.359], [9.645, 4.975, 7.404], [0.495, 11.32, 7.652], [6.517, 3.188, 4.898], [10.357, 1.025, 3.636], [0.743, 8.503, 4.659], [5.165, 11.162, 10.885], [10.44, 2.407, 10.531], [8.482, 9.179, 1.533]], "O": [[10.12, 6.916, 0.524], [6.47, 1.855, 0.795], [4.917, 3.336, 7.408], [1.683, 2.403, 11.103], [4.695, 2.561, 2.886], [1.69, 11.102, 5.373], [7.065, 0.697, 6.544], [0.1, 8.844, 1.7], [4.211, 10.202, 5.853], [9.646, 9.961, 4.039], [2.262, 4.586, 9.92], [3.123, 4.279, 1.011], [5.893, 7.412, 9.786], [1.6, 7.396, 0.354], [0.797, 0.103, 0.983], [9.762, 0.776, 6.269], [4.582, 7.145, 0.695], [3.825, 1.467, 5.816], [7.81, 1.788, 3.279], [9.408, 5.588, 2.95], [0.041, 3.808, 3.557], [10.501, 4.284, 1.089], [5.756, 8.191, 7.208], [7.998, 5.379, 5.228], [7.334, 6.902, 0.61], [7.959, 10.745, 10.951], [8.599, 0.843, 8.737], [9.206, 1.635, 1.13], [2.524, 2.365, 7.889], [7.163, 9.639, 5.344], [3.298, 1.097, 1.275], [10.516, 6.391, 5.202], [2.445, 4.845, 3.92], [0.582, 6.171, 2.367], [9.422, 8.795, 6.416], [1.357, 4.835, 7.508], [8.428, 7.729, 4.149], [10.587, 7.453, 8.403], [6.276, 5.579, 7.892], [3.43, 9.505, 0.846], [4.866, 5.271, 5.614], [11.276, 2.7, 7.993], [1.076, 8.836, 7.137], [3.669, 0.15, 3.629], [9.332, 9.702, 8.861], [7.55, 3.865, 1.579], [8.792, 4.486, 10.151], [4.324, 2.835, 10.707], [8.217, 2.9, 7.162], [1.749, 6.985, 8.976], [2.073, 2.243, 3.318], [3.779, 5.666, 8.076], [1.268, 3.047, 5.665], [4.763, 0.759, 8.178], [5.802, 9.091, 2.06], [5.069, 5.218, 2.557], [0.689, 9.253, 9.72], [8.068, 7.364, 8.247], [2.436, 11.239, 10.43], [3.52, 7.78, 2.912], [5.809, 5.024, 11.045], [6.748, 10.238, 8.721]], "Si": [[5.91, 6.627, 11.216], [9.31, 8.356, 7.97], [8.662, 9.164, 5.004], [0.208, 7.293, 1.162], [1.555, 3.539, 4.157], [3.259, 11.344, 5.207], [8.146, 10.716, 9.388], [4.385, 8.501, 1.68], [2.023, 0.885, 0.282], [3.475, 1.534, 2.833], [10.842, 4.919, 2.516], [0.746, 8.152, 8.525], [7.832, 2.17, 1.722], [6.43, 7.202, 8.266], [9.107, 6.233, 4.47], [8.494, 1.311, 7.069], [2.293, 5.546, 8.632], [4.024, 1.92, 7.374], [1.245, 3.213, 7.282], [2.884, 3.52, 10.933], [4.908, 4.995, 7.149]], "Zr": [[8.719, 5.332, 0.526], [5.952, 10.394, 6.857], [1.506, 9.531, 0.188], [3.245, 5.808, 2.35], [5.361, 3.62, 1.206]]}}, "run_times": ["melt and quench on the learned potential PET-MAD-S 1.6 (with VASP's single points, to correct its pressure), 6 runs (98 to 101 atoms): 8,171 to 10,691 s each on 4 vCPUs (AMD EPYC).", "r²SCAN+rVV10 relaxation in VASP, 6 runs (98 to 101 atoms): 272 to 2,135 s each on 16 vCPUs (AMD EPYC).", "r²SCAN response to a field in VASP, 4 runs (98 to 101 atoms): 1,165 to 2,650 s each on 16 vCPUs (AMD EPYC).", "r²SCAN+rVV10 force constants in VASP, 4 runs (98 to 101 atoms): 494 to 803 s each on 16 vCPUs (AMD EPYC).", "r²SCAN+rVV10 elastic constants in VASP, 6 runs (98 to 101 atoms): 1,061 to 1,335 s each on 16 vCPUs (AMD EPYC).", "HSE06 levels in VASP, 4 runs (98 to 101 atoms): 271 to 303 s each on 16 vCPUs (AMD EPYC).", "r²SCAN optical spectrum in VASP, 4 runs (98 to 101 atoms): 523 to 1,215 s each on 16 vCPUs (AMD EPYC, Intel Xeon)."]}